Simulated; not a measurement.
{"formula": "CaLaY2Se4", "space_group": "P2/m", "property": "electric field gradients and quadrupole couplings", "method": {"name": "r²SCAN+rVV10", "program": "dft", "known_error": "In our tests on 74 crystals, 83 quadrupole couplings of various elements lay typically 10% from the measured ones, and within 25% four times in five, though small ones can be far off."}, "notes": ["The gradients are for atoms at rest. Vzz is the tensor's principal value of largest size. A coupling is the size of eQVzz/h, for the isotope's tabulated quadrupole moment Q (Stone, IAEA, INDC(NDS)-0833, 2021). A site's number counts its element's sites in the structure's order."], "caution": "Some of these results are doubtful; see the notes after them.", "values": {"sites": {"Ca": {"Vzz_1e21_V_per_m2": -0.16, "asymmetry": 0.43, "isotope": "43Ca", "quadrupole_coupling_size_MHz": 0.159, "highest_NQR_line_MHz": 0.033}, "La": {"Vzz_1e21_V_per_m2": -0.86, "asymmetry": 0.3, "Vzz_axis": "at 44° to its shortest bond (to Se)", "isotope": "139La", "quadrupole_coupling_size_MHz": 4.28, "highest_NQR_line_MHz": 0.91}, "Y1": {"Vzz_1e21_V_per_m2": 0.28, "asymmetry": 0.95}, "Y2": {"Vzz_1e21_V_per_m2": -0.37, "asymmetry": 0.54}, "Se1": {"Vzz_1e21_V_per_m2": 2.67, "asymmetry": 0.18}, "Se2": {"Vzz_1e21_V_per_m2": -2.67, "asymmetry": 0.19}}}, "structure": {"cell": {"a": 7.19, "b": 4.124, "c": 7.193, "beta": 109.19}, "sites": [["Ca", "1a", 0, 0, 0], ["La", "1f", 0, 0.5, 0.5], ["Y", "1e", 0.5, 0.5, 0], ["Y", "1g", 0.5, 0, 0.5], ["Se", "2m", 0.263, 0, 0.7618], ["Se", "2n", 0.2585, 0.5, 0.2462]], "relaxed_in": "r²SCAN+rVV10", "starting_structure": "a calculated one from the Alexandria database"}, "ground_state": {"method": "r²SCAN+rVV10", "program": "dft", "energy_above_hull_meV_per_atom": 22, "magnetic_order": "none"}, "notes_on_the_results": {"notes": ["At Ca, Y1, Y2, Se1 and Se2, a coarser mesh of k-points may change the gradient by up to a quarter, or by 0.04 × 10²¹ V/m² where it is small.", "Where the asymmetry is near 1, Vzz's sign and axis say little."]}, "run_times": {"this_property": ["r²SCAN+rVV10 single point with electric field gradients, 2 runs (8 atoms): 24 s (972 k-points) and 38 s (1,920 k-points) on 16 vCPUs (AMD EPYC)."]}}